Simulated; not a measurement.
{"material": "amorphous SiO₂/largely crystalline HfO₂ with an oxide layer of 50% Ge and 50% Li, at 3.6×10¹⁴ cations/cm²", "family": "thinner and thicker dipole layers between amorphous silica and largely crystalline hafnia", "design": {"dopant": "Li", "codopant": "Ge", "share": 50, "cations": 4}, "added_cations_1e14_per_cm2": {"Ge": 1.81, "Li": 1.81}, "method": "Learned potentials made this structure. NEP89 quenched the two films, and PET-MAD relaxed them, and then, with every mass set to 25 u, melted the middle of the stack at 5000 K, held it at 3200 K for 4.5 ps, cooled it to 1400 K in 9 ps and then to 100 K, and relaxed it. r²SCAN at 500 eV (PAW, Γ point, dipole correction) then relaxed it for up to 12 steps, towards 0.12 eV/Å. Atoms tagged 0 stayed where the potentials put them, and those tagged 2 moved as one body. The undoped stacks' and crystalline oxides' values were calculated beforehand in the DFT code, with the same PAW files. A threshold shift is the vacuum step of a blank, which is the same stack with a layer of HfO₂, less this stack's. The blank's layer has as many cations as this one. What HSE06 adds to the blank is taken from a blank with eight. No cell was tested for whether bonds still join the silica to the hafnia.", "check_against_measurements": "At this dose the method failed its check. With La, Al and Y, mean shifts from the blank were 0.165 V off, where predicting no shift gives 0.166, though the three came out in the measured order. From the stack with no layer, which wasn't the check's zero, they were 0.05 V off. The measured values were interpolated or scaled from other doses, and the other elements and quantities are unchecked at this one. No measured shift was compared for Ge. No measured shift was compared for Li.", "limits": "There is no silicon channel, gate metal or fixed charge, and the layer was put at the interface by hand. The potentials have no explicit long-range electrostatics. PET-MAD's energies favour large dipoles more than r²SCAN's do, so it probably exaggerates differences between layers. The slab's free faces can set its gap. The melt's height is fixed by an assumed volume for each oxide, which the added thickness mostly repeats.", "note": "This is one small glass. Its step scatters from glass to glass by 0.6 to 1.2 V, depending on the layer, so only the mean of many is a prediction. A state's shares are as the DFT code divides it among the atoms, and another division would give other shares.", "zero_of_the_shifts": "The blank only adds HfO₂ to HfO₂, which should shift nothing, yet its vacuum step lies 0.21 ± 0.05 V from that of the stack with no layer, for an unknown cause. So the zero of these shifts is unsure by about that much, and those from the blank were mostly more negative than the measured ones.", "threshold_shift_of_all_cells_V": {"mean": -0.476, "standard_error": 0.076, "cells": 126, "mean_from_the_stack_with_no_layer": -0.257}, "r2SCAN": {"vacuum_step_hafnia_less_silica_eV": -0.799, "slab_gap_eV": 3.861, "highest_filled_state_shares": {"O": 0.93, "Si": 0.0, "Hf": 0.06, "Li": 0.0, "Ge": 0.0}, "lowest_empty_state_shares": {"O": 0.56, "Si": 0.02, "Hf": 0.24, "Li": 0.02, "Ge": 0.16}, "threshold_shift_V": 0.286, "largest_force_left_eV_per_angstrom": 0.464, "dopants": {"Ge": {"effective_coordination_number": 3.94, "oxygen_bond_angstrom": 1.749, "share_of_its_oxygens_on_Si": 0.29, "share_of_its_oxygens_on_Hf": 0.57}, "Li": {"effective_coordination_number": 4.24, "oxygen_bond_angstrom": 1.984, "share_of_its_oxygens_on_Si": 0.33, "share_of_its_oxygens_on_Hf": 0.67}}, "Si_O_Si_bridges": 45, "oxygens_on_one_Si": 7, "O_O_bonds": 0}, "structure_from_the_learned_potentials": {"cell_angstrom": [10.5, 10.5, 28.0], "elements": "O O O Si O O Si O O Si Si Si O O Si Si O Si O Si O Si Si Si O O Si O Si O O O Si Si O O Si O O Si O O Si O O O O O O O O O O Si O Si Si O O Si O O O O O O O O Si O O O O Hf Hf O O O O O O O O Hf Hf O O Hf O O O Hf O O O O Hf Hf O O O O Hf O Hf O O O Hf O Hf Hf O O O O O Hf Hf Hf O O O Hf Hf O O Hf O Hf O O O Hf O Hf O O O O Hf O Hf O Li Li O O O O Ge Ge O", "tags": "011011110011110001000010000011011101011110111101000011001110011110001010212112212221211212111111112222111222212212111221122122111222221121122211111111111", "positions_angstrom": [[9.99, 1.163, 5.638], [6.317, 1.653, 10.7], [6.637, 9.931, 14.605], [6.334, 0.602, 7.427], [10.077, 8.503, 9.675], [7.717, 6.016, 12.479], [8.173, 4.502, 12.249], [5.772, 2.818, 15.359], [8.33, 4.993, 8.13], [7.31, 4.896, 9.394], [10.164, 1.856, 9.509], [4.7, 8.83, 10.136], [8.36, 10.261, 10.978], [0.186, 2.974, 10.484], [10.016, 8.405, 8.018], [2.273, 7.023, 7.248], [2.165, 5.665, 6.35], [6.702, 7.071, 11.584], [5.89, 4.426, 8.714], [10.462, 2.546, 6.427], [2.137, 4.033, 8.419], [7.879, 7.685, 6.204], [3.315, 3.56, 11.965], [8.198, 4.75, 6.513], [9.816, 9.944, 7.517], [5.176, 10.099, 6.875], [4.969, 8.501, 7.097], [7.59, 0.715, 6.409], [7.054, 3.821, 15.027], [7.043, 6.373, 10.086], [8.616, 7.689, 7.642], [4.026, 3.668, 13.417], [0.528, 4.165, 11.473], [9.894, 9.717, 10.76], [2.608, 6.528, 8.773], [7.781, 4.047, 10.731], [9.007, 10.452, 6.192], [1.749, 3.643, 12.375], [3.469, 4.614, 10.697], [7.538, 0.826, 10.062], [5.422, 0.214, 12.515], [3.49, 7.952, 6.653], [4.05, 7.484, 12.522], [7.196, 8.23, 12.827], [8.562, 1.905, 9.506], [6.74, 5.379, 15.318], [8.546, 9.016, 5.441], [9.786, 4.494, 12.421], [6.987, 0.029, 8.792], [0.841, 7.789, 7.297], [8.214, 6.169, 5.67], [1.482, 3.083, 6.066], [3.55, 8.188, 11.131], [6.11, 9.393, 13.17], [6.249, 7.796, 6.359], [5.566, 3.624, 7.315], [2.355, 5.152, 9.602], [5.247, 6.472, 12.172], [3.78, 2.094, 11.412], [2.477, 4.132, 6.834], [10.492, 2.224, 8.009], [7.609, 3.604, 13.507], [6.071, 8.55, 10.915], [4.376, 10.423, 10.093], [2.796, 6.857, 13.298], [5.664, 2.043, 7.627], [4.088, 3.887, 6.687], [4.992, 8.235, 8.686], [4.922, 0.995, 11.186], [6.736, 4.058, 6.266], [1.014, 5.382, 10.506], [9.41, 3.754, 6.083], [3.592, 0.428, 20.546], [8.097, 9.336, 16.165], [2.18, 5.684, 21.03], [2.931, 3.793, 16.576], [2.198, 9.224, 19.012], [8.801, 2.186, 22.51], [8.802, 9.182, 22.511], [2.63, 5.487, 18.645], [1.065, 0.435, 20.745], [6.316, 3.936, 20.746], [0.743, 9.186, 22.557], [6.49, 6.055, 17.256], [10.096, 0.434, 22.138], [8.015, 3.263, 16.276], [1.364, 8.911, 14.55], [2.181, 9.184, 21.031], [7.74, 5.746, 18.859], [8.802, 5.686, 22.513], [10.384, 9.349, 12.28], [8.985, 4.086, 18.34], [7.75, 2.449, 18.82], [4.904, 6.706, 18.06], [0.015, 5.235, 19.031], [6.75, 0.178, 16.937], [3.156, 7.623, 18.215], [6.497, 2.12, 17.314], [8.844, 7.429, 20.553], [3.551, 9.182, 22.504], [8.844, 0.43, 20.554], [0.742, 2.186, 22.558], [3.687, 2.629, 15.07], [1.115, 7.238, 17.692], [1.123, 5.15, 17.184], [6.317, 0.437, 20.745], [3.591, 3.932, 20.547], [1.063, 3.934, 20.743], [4.844, 7.434, 22.132], [1.369, 5.936, 15.371], [7.432, 9.186, 21.038], [2.179, 2.186, 21.03], [1.581, 0.49, 17.014], [5.99, 2.185, 22.559], [1.767, 1.925, 14.733], [3.382, 7.949, 16.029], [0.082, 3.28, 17.18], [4.844, 0.434, 22.131], [10.096, 3.934, 22.137], [0.412, 1.634, 16.044], [4.055, 0.605, 15.445], [1.066, 7.434, 20.744], [6.317, 7.436, 20.747], [3.836, 3.758, 18.44], [4.844, 3.934, 22.131], [5.991, 5.684, 22.559], [4.698, 8.58, 13.634], [5.037, 9.425, 15.944], [4.373, 9.452, 17.819], [7.431, 2.186, 21.037], [3.549, 2.183, 22.501], [3.551, 5.686, 22.502], [0.744, 5.684, 22.557], [10.096, 7.434, 22.136], [6.621, 7.955, 16.318], [9.773, 7.11, 18.519], [3.593, 7.43, 20.546], [5.697, 4.166, 17.733], [8.914, 8.763, 17.839], [8.841, 3.933, 20.554], [7.431, 5.685, 21.039], [5.991, 9.187, 22.558], [3.074, 0.467, 18.409], [2.386, 2.316, 18.964], [2.341, 10.468, 15.138], [7.73, 6.891, 14.198], [9.388, 5.78, 16.991], [4.644, 1.825, 18.024], [0.226, 0.456, 10.115], [9.728, 0.16, 15.111], [10.215, 9.253, 14.017], [2.184, 7.343, 14.862], [9.108, 8.166, 14.758]]}, "structure_after_r2SCAN": {"cell_angstrom": [10.5, 10.5, 28.0], "elements": "O O O Si O O Si O O Si Si Si O O Si Si O Si O Si O Si Si Si O O Si O Si O O O Si Si O O Si O O Si O O Si O O O O O O O O O O Si O Si Si O O Si O O O O O O O O Si O O O O Hf Hf O O O O O O O O Hf Hf O O Hf O O O Hf O O O O Hf Hf O O O O Hf O Hf O O O Hf O Hf Hf O O O O O Hf Hf Hf O O O Hf Hf O O Hf O Hf O O O Hf O Hf O O O O Hf O Hf O Li Li O O O O Ge Ge O", "tags": "011011110011110001000010000011011101011110111101000011001110011110001010212112212221211212111111112222111222212212111221122122111222221121122211111111111", "positions_angstrom": [[9.99, 1.163, 5.638], [6.317, 1.516, 10.776], [6.665, 9.706, 14.21], [6.334, 0.602, 7.427], [10.098, 8.428, 9.647], [7.563, 5.609, 12.574], [8.204, 4.199, 12.183], [5.899, 2.383, 15.128], [8.33, 4.993, 8.13], [7.31, 4.896, 9.394], [10.201, 1.8, 9.505], [4.605, 8.962, 10.072], [8.405, 10.168, 10.982], [0.277, 2.871, 10.51], [10.016, 8.405, 8.018], [2.273, 7.023, 7.248], [2.165, 5.665, 6.35], [6.779, 6.706, 11.665], [5.89, 4.426, 8.714], [10.462, 2.546, 6.427], [2.137, 4.033, 8.419], [7.879, 7.685, 6.204], [3.355, 3.595, 11.895], [8.198, 4.75, 6.513], [9.816, 9.944, 7.517], [5.176, 10.099, 6.875], [4.969, 8.501, 7.097], [7.59, 0.715, 6.409], [7.178, 3.379, 14.81], [7.159, 6.376, 10.112], [8.616, 7.689, 7.642], [4.166, 3.563, 13.288], [0.572, 4.117, 11.452], [9.941, 9.646, 10.712], [2.608, 6.528, 8.773], [7.789, 3.954, 10.634], [9.007, 10.452, 6.192], [1.811, 3.703, 12.379], [3.473, 4.684, 10.662], [7.551, 0.746, 10.102], [5.068, 0.225, 12.548], [3.49, 7.952, 6.653], [3.995, 7.365, 12.271], [7.178, 7.959, 12.627], [8.598, 1.826, 9.577], [6.863, 4.935, 15.081], [8.546, 9.016, 5.441], [9.793, 4.392, 12.367], [6.987, 0.029, 8.792], [0.841, 7.789, 7.297], [8.214, 6.169, 5.67], [1.482, 3.083, 6.066], [3.474, 8.157, 10.951], [6.026, 9.265, 12.725], [6.249, 7.796, 6.359], [5.566, 3.624, 7.315], [2.338, 5.16, 9.586], [5.196, 6.378, 11.851], [3.724, 2.174, 11.205], [2.477, 4.132, 6.834], [10.492, 2.224, 8.009], [7.708, 3.118, 13.284], [5.907, 8.951, 11.027], [4.211, 10.528, 9.951], [2.8, 6.61, 13.01], [5.664, 2.043, 7.627], [4.088, 3.887, 6.687], [4.992, 8.235, 8.686], [4.809, 0.998, 11.14], [6.736, 4.058, 6.266], [0.976, 5.344, 10.464], [9.41, 3.754, 6.083], [3.797, 0.097, 20.216], [8.177, 9.003, 15.845], [2.384, 5.354, 20.701], [3.126, 3.432, 16.299], [2.376, 8.923, 18.679], [9.005, 1.855, 22.18], [9.007, 8.851, 22.182], [2.788, 5.139, 18.36], [1.269, 0.104, 20.415], [6.52, 3.605, 20.416], [0.948, 8.855, 22.227], [6.634, 5.698, 16.97], [10.301, 0.103, 21.808], [8.197, 2.833, 15.994], [1.462, 8.584, 14.403], [2.386, 8.853, 20.701], [7.903, 5.407, 18.54], [9.006, 5.355, 22.183], [10.54, 9.228, 12.154], [9.166, 3.752, 18.05], [7.968, 2.073, 18.522], [5.055, 6.324, 17.762], [0.166, 4.937, 18.748], [6.837, -0.207, 16.622], [3.329, 7.304, 17.912], [6.665, 1.722, 17.079], [9.049, 7.098, 20.223], [3.755, 8.851, 22.174], [9.049, 0.099, 20.224], [0.947, 1.854, 22.228], [3.81, 2.303, 14.807], [1.29, 6.915, 17.364], [1.297, 4.798, 16.916], [6.521, 0.106, 20.415], [3.796, 3.601, 20.218], [1.268, 3.604, 20.413], [5.049, 7.104, 21.802], [1.526, 5.539, 15.089], [7.637, 8.855, 20.708], [2.384, 1.855, 20.7], [1.651, 0.182, 16.736], [6.195, 1.854, 22.229], [1.9, 1.585, 14.446], [3.532, 7.561, 15.735], [0.262, 2.961, 16.918], [5.048, 0.103, 21.801], [10.301, 3.603, 21.807], [0.522, 1.335, 15.762], [4.094, 0.306, 15.466], [1.27, 7.103, 20.414], [6.522, 7.105, 20.417], [4.04, 3.421, 18.16], [5.049, 3.603, 21.802], [6.196, 5.353, 22.23], [4.68, 8.394, 13.389], [5.153, 9.083, 15.582], [4.554, 9.042, 17.511], [7.636, 1.855, 20.707], [3.754, 1.852, 22.171], [3.756, 5.355, 22.172], [0.949, 5.352, 22.227], [10.301, 7.103, 21.807], [6.742, 7.566, 15.875], [9.947, 6.79, 18.182], [3.798, 7.099, 20.216], [5.901, 3.8, 17.438], [8.948, 8.383, 17.516], [9.046, 3.602, 20.224], [7.636, 5.354, 20.709], [6.195, 8.856, 22.229], [3.278, 0.132, 18.026], [2.577, 1.979, 18.625], [2.434, 10.153, 14.945], [7.664, 6.622, 14.197], [9.572, 5.429, 16.688], [4.899, 1.493, 17.929], [0.258, 0.381, 10.05], [9.81, -0.151, 14.905], [10.336, 8.956, 13.847], [2.27, 7.001, 14.635], [9.21, 7.825, 14.465]]}, "run_times": ["melt and quench of 2 cells with the learned potential PET-MAD, 64 runs (153 atoms): 1,897 to 5,195 s each on 4 vCPUs (AMD EPYC, Intel Xeon).", "r²SCAN relaxation, 127 runs (153 atoms): 91 to 842 s each on 16 vCPUs (AMD EPYC, Intel Xeon).", "HSE06 single point, 4 runs (153 atoms): 380 to 517 s each on 16 vCPUs (AMD EPYC)."]}